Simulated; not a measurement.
{"formula": "MgNi3F8", "space_group": "R-3m", "property": "magnetic ordering temperature, exchange couplings and magnons", "method": {"name": "r²SCAN+U+rVV10 (U = 2.4 eV on Ni) fit to collinear orders' energies, with a classical Monte Carlo", "program": "The DFT code and UppASD 6.0.2", "known_error": "On oxides and fluorides with a U it was mostly too low, and came within a quarter of the measured ordering temperature for 7 of 9 in our first test but only 1 of 11 in a second, where it gave 0.1 to 2 times the measured one, and it was far too high for a ferromagnetic iodide."}, "notes": ["These values belong to the calculated collinear order, which may well not be the real one, and another order would have others.", "The couplings are from the energies of collinear orders, with the relaxed crystal held. 14 runs were made, in cells of up to 24 atoms. The k-meshes have 36 to 80 points.", "The model leaves out anisotropy, which can hold a collinear order against a small gain.", "The Curie–Weiss temperature is much rougher than an ordering temperature, and can have the wrong sign where couplings compete.", "A coupling's neighbours are the number of such pairs that an atom of its first site has, on average.", "With the same couplings, quantum spins S would have mean-field and Curie–Weiss temperatures (S + 1)/S times as large as these classical ones.", "With a U the couplings and magnons may still be too strong. Classical spins order too low, which can hide that in the temperature.", "The remaining notes are on the crystal's structure and ground state.", "In our tests on five chlorides and bromides, the gap in r²SCAN with a U was up to 1.5 eV too narrow. We have tested no fluoride, whose gap may be several eV too narrow.", "r²SCAN+U+rVV10 can choose the wrong magnetic order, or give one to a crystal that really has none."], "caution": "Some of these results are doubtful; see the notes after them.", "values": {"curie_temperature_K": null, "mean_field_temperature_K": null, "curie_weiss_temperature_K": 6.5, "model_keeps_the_order": false, "magnon_bandwidth_meV": null, "mean_spins_with_what_they_induce_μB": {"Ni": 2.0}, "chief_couplings": [{"pair": "Ni–Ni", "distance_Å": 3.08, "neighbours": 4, "J_meV": 0.59}, {"pair": "Ni–Ni", "distance_Å": 4.46, "neighbours": 4, "J_meV": 0.01}, {"pair": "Ni–Ni", "distance_Å": 5.33, "neighbours": 4, "J_meV": 0.01}, {"pair": "Ni–Ni", "distance_Å": 5.42, "neighbours": 6, "J_meV": -0.05}, {"pair": "Ni–Ni", "distance_Å": 6.16, "neighbours": 2, "J_meV": -0.09}, {"pair": "Ni–Ni", "distance_Å": 6.16, "neighbours": 4, "J_meV": -0.07}]}, "structure": {"cell": {"a": 6.156, "c": 12.263}, "sites": [["Mg", "3a", 0, 0, 0], ["Ni", "9e", 0.5, 0, 0], ["F", "6c", 0, 0, 0.2547], ["F", "18h", 0.1657, 0.8343, 0.0769]], "relaxed_in": "r²SCAN+U+rVV10 (U = 2.4 eV on Ni)", "starting_structure": "a calculated one from the Alexandria database"}, "ground_state": {"method": "r²SCAN+U+rVV10", "program": "dft", "energy_above_hull_meV_per_atom": 106, "magnetic_order": "ferromagnetic", "kind_of_order_is_decided_in_this_method": false}, "notes_on_the_results": {"notes": ["They are fitted to E = −Σ J e·e over pairs of unit vectors, so a positive J favours parallel spins. There are 7 couplings, out to 6.2 Å, which take in those of longer bonds. The fit misses the energies by 0.00 meV per spin, where those energies span 1.9 meV per spin. One of the orders lies 0.27 meV per spin below the calculated order.", "All of one atom's couplings add up to: Ni +1.67 meV.", "Cooled in UppASD, the model ends in another collinear order, 0.27 meV per spin below this order. That gain is 24.3% of the cooled state's energy. In that state the Ni–Ni pairs at 4.46 Å that are parallel in this order have a mean cosine of −1.00, and the Ni–Ni pairs at 5.42 Å that are parallel in this order have a mean cosine of −1.00.", "In a classical Monte Carlo (UppASD) the cooled state orders at 4.5 K, against 8.5 K in mean field. Since that state isn't the collinear order that was calculated, neither of its temperatures is given as a value.", "The remaining notes are on the crystal's structure and ground state.", "The magnetic order is undecided, since the lowest states are too close to rank with confidence.", "The gap depends on the order: in r²SCAN+U+rVV10 and on the same k-points, another state, with opposed spins and no net moment, has a gap that is 0.16 eV wider."]}, "run_times": {"this_property": ["r²SCAN+U+rVV10 single point, 4 runs (spin-polarised): from 10 s (12 atoms, 80 k-points) to 15 s (24 atoms, 49 k-points) on 4 vCPUs (AMD EPYC), summing to 54 s.", "r²SCAN+U+rVV10 single point, 10 runs (24 atoms, spin-polarised): from 8 s to 13 s (both of those: 48 k-points) on 16 vCPUs, summing to 1.8 min.", "UppASD, classical Heisenberg Monte Carlo temperature scan with the model's ground state (3 spins and 36 couplings per cell, supercells of some thousands of spins): 29 s on 16 vCPUs (AMD EPYC).", "Together these used 40 vCPU-minutes."]}}